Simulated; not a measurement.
{"conductor": "MoP (WC type)", "space_group": "P-6m2 (187)", "shape": "a free-standing (0001) film with both faces ending in P", "atoms_in_the_bare_cut's_repeat": "MoP2", "nominal_thickness_nm_at_r²SCAN's_lattice": 0.48, "series": ["The (0001) films of MoP (WC type) with both faces ending in P"], "about": "The ballistic conductance counts the channels that are open along the current, with the atoms at rest. It's the most that this perfect periodic structure could pass, with ideal contacts, and isn't a resistivity: a real line conducts far less once it's longer than a mean free path, and roughness can scatter its surface's states most.", "method": "Plane-wave PAW DFT in VASP, in r²SCAN, PBEsol, RPBE and PBEsol+SOC, at 450 eV, with the datasets P and Mo_pv, about 15 Å of vacuum and no dipole correction. The structure is r²SCAN's, and in PBEsol and RPBE it's scaled evenly to that method's own bulk volume, without being relaxed again. PBEsol+SOC adds spin–orbit coupling to PBEsol's converged potential, without further self-consistency. The self-consistent run, which gives the work function, has a Gaussian smearing of 0.06 eV, and k-points that span 60 Å or more. In its fixed potential we took the bands and their slopes at 764 k-points in r²SCAN, on a mesh that is 3 times as fine near the Fermi level. Our own script then continued each level linearly across its cell of that mesh, found the chemical potential at 300 K, and averaged the number of open channels over the electrons' energies. The bulk's values are calculated likewise, along the same direction. The nominal thickness is that of a layer that holds the conductor's atoms at the bulk's mean volume for an atom. The excess energy is at 0 K, over as much of the bulk crystal as its atoms make, with the rest as black P. That is a lower bound, as the conductor may form a richer compound before it can stand beside that element. That element is as each method relaxes it, and with no dispersion its layers can drift far apart, in RPBE above all. 1 fΩ m² is 10⁻¹⁵ Ω m², and one quantum is 77.5 µS.", "structure_found_by": "It's a flat cut through the crystal. It keeps r²SCAN's bulk lattice along its plane, in the shortest repeat. PBEsol relaxed all its atoms, both as cut and from a shaken start with no symmetry. The shaken one ended no lower, to within 4 meV, so r²SCAN then relaxed the other. Longer repeats and other packings weren't searched, so it needn't be the lowest form, and a real film might reconstruct or break up. r²SCAN's relaxation has 0.1 eV of smearing, and k-points that span 40 Å or more. With those it also tried a start with parallel moments. No moment of 0.1 μB stayed that lowers the cell by 3 meV, so the final runs start with no spin.", "tests": "Our sums gave free electrons' exact conductance within 1% in one, two and three dimensions, but they can miscount at a node or a small gap, usually upwards, unless the mesh there is very fine. Several metals' bulk conductances are within about 1% of those that a second code, our DFT code, gave by another method, and CoSi's and CuAl2's within 3%. A finer mesh moved most tested bulks' by at most about 1%. In seven films, of Cu, Ru, Mo, NiAl, MoP, CoSi and NbAs, a cutoff of 600 eV, 5 Å more vacuum, denser k-points or a finer mesh for the bands moved r²SCAN's conductance by at most 1.1%, its excess energy by 0.4% and its work function by 0.03 eV (0.7%). ", "lab_check": "The conductance hasn't been checked against measurements. The work functions missed our check, on 24 clean faces of ten elements, in films of 1.5 nm or more, against Derry, Kern and Worth's recommended values (as arXiv:1902.07811 quotes them). On average r²SCAN's were 0.28 eV (5.9%) off, PBEsol's 0.20 eV (4.2%) and RPBE's 0.41 eV (8.7%), mostly too low, where our mark was 5%. Their changes between faces were 38 to 43% off, against a mark of 35%, though about 89% had the right sign.", "doubts": ["Some of these results are doubtful; see the notes after them."], "results": {"r²SCAN": {"ballistic_conductance_along": {"[11-20]": {"in_quanta_of_2e2_over_h_per_nm_of_width": 7.97, "per_area_of_the_cross_section_per_fOhm_m2": 1.29, "the_bulk's_per_fOhm_m2": 0.6, "over_the_bulk's": 2.16, "quanta_with_the_chemical_potential_shifted_by_eV": {"-0.2": 8.24, "-0.1": 8.24, "+0.1": 8.09, "+0.2": 8.14}, "conductivity_over_the_bulk's_if_all_states_had_one_lifetime": 1.26}, "[1-100]": {"in_quanta_of_2e2_over_h_per_nm_of_width": 7.88, "per_area_of_the_cross_section_per_fOhm_m2": 1.28, "the_bulk's_per_fOhm_m2": 0.593, "over_the_bulk's": 2.16, "quanta_with_the_chemical_potential_shifted_by_eV": {"-0.2": 8.15, "-0.1": 8.02, "+0.1": 8.1, "+0.2": 8.13}, "conductivity_over_the_bulk's_if_all_states_had_one_lifetime": 1.26}}, "density_of_states_at_the_chemical_potential_per_eV_and_atom_of_the_conductor": 1.17, "the_bulk's_density_of_states": 0.369, "work_function_eV": 5.64, "excess_energy_eV_per_atom": 0.665, "excess_energy_per_nominal_surface_J_m2": 1.76}, "PBEsol": {"lengths_scaled_by": 0.993, "ballistic_conductance_along": {"[11-20]": {"in_quanta_of_2e2_over_h_per_nm_of_width": 8.02, "per_area_of_the_cross_section_per_fOhm_m2": 1.31, "the_bulk's_per_fOhm_m2": 0.628, "over_the_bulk's": 2.09, "quanta_with_the_chemical_potential_shifted_by_eV": {"-0.2": 8.48, "-0.1": 8.09, "+0.1": 8.31, "+0.2": 8.26}, "conductivity_over_the_bulk's_if_all_states_had_one_lifetime": 1.21}, "[1-100]": {"in_quanta_of_2e2_over_h_per_nm_of_width": 7.98, "per_area_of_the_cross_section_per_fOhm_m2": 1.31, "the_bulk's_per_fOhm_m2": 0.62, "over_the_bulk's": 2.11, "quanta_with_the_chemical_potential_shifted_by_eV": {"-0.2": 8.35, "-0.1": 7.9, "+0.1": 8.24, "+0.2": 8.13}, "conductivity_over_the_bulk's_if_all_states_had_one_lifetime": 1.21}}, "density_of_states_at_the_chemical_potential_per_eV_and_atom_of_the_conductor": 1.28, "the_bulk's_density_of_states": 0.384, "work_function_eV": 5.48, "excess_energy_eV_per_atom": 0.659, "excess_energy_per_nominal_surface_J_m2": 1.77}, "RPBE": {"lengths_scaled_by": 1.0061, "ballistic_conductance_along": {"[11-20]": {"in_quanta_of_2e2_over_h_per_nm_of_width": 7.8, "per_area_of_the_cross_section_per_fOhm_m2": 1.26, "the_bulk's_per_fOhm_m2": 0.604, "over_the_bulk's": 2.08, "quanta_with_the_chemical_potential_shifted_by_eV": {"-0.2": 8.1, "-0.1": 8.01, "+0.1": 7.96, "+0.2": 8.06}, "conductivity_over_the_bulk's_if_all_states_had_one_lifetime": 1.24}, "[1-100]": {"in_quanta_of_2e2_over_h_per_nm_of_width": 7.72, "per_area_of_the_cross_section_per_fOhm_m2": 1.25, "the_bulk's_per_fOhm_m2": 0.597, "over_the_bulk's": 2.09, "quanta_with_the_chemical_potential_shifted_by_eV": {"-0.2": 8.01, "-0.1": 7.79, "+0.1": 7.96, "+0.2": 7.97}, "conductivity_over_the_bulk's_if_all_states_had_one_lifetime": 1.24}}, "density_of_states_at_the_chemical_potential_per_eV_and_atom_of_the_conductor": 1.24, "the_bulk's_density_of_states": 0.408, "work_function_eV": 5.39, "excess_energy_eV_per_atom": 0.549, "excess_energy_per_nominal_surface_J_m2": 1.44}, "PBEsol+SOC": {"lengths_scaled_by": 0.993, "ballistic_conductance_along": {"[11-20]": {"in_quanta_of_2e2_over_h_per_nm_of_width": 7.03, "per_area_of_the_cross_section_per_fOhm_m2": 1.15, "the_bulk's_per_fOhm_m2": 0.627, "over_the_bulk's": 1.83, "quanta_with_the_chemical_potential_shifted_by_eV": {"-0.2": 7.92, "-0.1": 7.36, "+0.1": 8.04, "+0.2": 7.31}, "conductivity_over_the_bulk's_if_all_states_had_one_lifetime": 1.0}, "[1-100]": {"in_quanta_of_2e2_over_h_per_nm_of_width": 6.94, "per_area_of_the_cross_section_per_fOhm_m2": 1.14, "the_bulk's_per_fOhm_m2": 0.619, "over_the_bulk's": 1.83, "quanta_with_the_chemical_potential_shifted_by_eV": {"-0.2": 7.87, "-0.1": 7.25, "+0.1": 7.96, "+0.2": 7.26}, "conductivity_over_the_bulk's_if_all_states_had_one_lifetime": 1.0}}, "density_of_states_at_the_chemical_potential_per_eV_and_atom_of_the_conductor": 1.23, "the_bulk's_density_of_states": 0.385}}, "agreement_on_the_conductance_per_area": {"[11-20]": {"range_across_methods_as_percent_of_their_mean": 13, "it_is": "above the bulk's in every method"}, "[1-100]": {"range_across_methods_as_percent_of_their_mean": 14, "it_is": "above the bulk's in every method"}}, "inside_the_film": {"about": "In r²SCAN. The shares of the conductance along [11-20] weigh each state by its projections on the atoms' spheres, which favour d orbitals.", "layers": 3, "spacings_of_the_top_layers_in_the_bulk_and_here_A": [[1.59, 1.59], [1.59, 1.59]], "percent_of_the_conductance_by_layer_from_the_top": [["P", 24.0], ["Mo", 52.0], ["P", 24.0]]}, "structure_in_r²SCAN": {"repeat_A": [[3.2359, 0.0, 0.0], [1.618, 2.8024, 0.0]], "currents'_directions": {"[11-20]": [1.0, 0.0, 0.0], "[1-100]": [0.0, -1.0, 0.0]}, "atoms_A": [["P", 1.618, 0.934, 7.51], ["Mo", 4.854, 2.802, 9.1], ["P", 1.618, 0.934, 10.69]]}, "notes_on_the_results": {"doubts": ["A start with moments didn't settle or gave no result, so a lower magnetic state may be missed."]}, "run_times": ["r²SCAN relaxation of a bulk crystal, in VASP, 3 runs (2 to 4 atoms): 23 to 117 s each on 16 vCPUs (AMD EPYC, Intel Xeon).", "r²SCAN bands of a bulk crystal, in VASP (2 atoms): 307 s on 16 vCPUs (AMD EPYC).", "PBEsol relaxation of a bulk crystal, in VASP, 4 runs (2 to 4 atoms): 12 to 223 s each on 16 vCPUs (AMD EPYC).", "PBEsol bands of a bulk crystal, in VASP (2 atoms): 85 s on 16 vCPUs (Intel Xeon).", "RPBE relaxation of a bulk crystal, in VASP, 3 runs (2 to 4 atoms): 9 to 431 s each on 16 vCPUs (AMD EPYC).", "RPBE bands of a bulk crystal, in VASP (2 atoms): 112 s on 16 vCPUs (AMD EPYC).", "PBEsol bands with spin–orbit coupling of a bulk crystal, in VASP (2 atoms): 344 s on 16 vCPUs (AMD EPYC).", "PBEsol relaxation of a film, in VASP, 2 runs (3 atoms): 16 to 64 s each on 16 vCPUs (AMD EPYC, Intel Xeon).", "r²SCAN relaxation of a film, in VASP (3 atoms): 50 s on 16 vCPUs (AMD EPYC).", "r²SCAN single point of a film, in VASP, 2 runs (3 atoms): 283 to 545 s each on 16 vCPUs (AMD EPYC, Intel Xeon).", "r²SCAN bands of a film, in VASP (3 atoms): 691 s on 16 vCPUs (AMD EPYC).", "r²SCAN single point of a bulk crystal, in VASP, 2 runs (2 to 4 atoms): 59 to 174 s each on 16 vCPUs (AMD EPYC, Intel Xeon).", "r²SCAN relaxation of a bulk crystal, in VASP, which ended unfinished (4 atoms): 473 s on 16 vCPUs (Intel Xeon).", "PBEsol bands of a film, in VASP (3 atoms): 357 s on 16 vCPUs (AMD EPYC).", "PBEsol single point of a bulk crystal, in VASP, 2 runs (2 to 4 atoms): 16 to 140 s each on 16 vCPUs (AMD EPYC, Intel Xeon).", "RPBE bands of a film, in VASP (3 atoms): 244 s on 16 vCPUs (AMD EPYC).", "RPBE single point of a bulk crystal, in VASP, 2 runs (2 to 4 atoms): 16 to 92 s each on 16 vCPUs (AMD EPYC).", "RPBE relaxation of a bulk crystal, in VASP, which ended unfinished, 6 runs (4 atoms): 232 to 405 s each on 16 vCPUs (AMD EPYC, Intel Xeon).", "PBEsol bands with spin–orbit coupling of a film, in VASP (3 atoms): 1,129 s on 16 vCPUs (AMD EPYC)."]}